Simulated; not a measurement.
{"reaction": "Hf(OiPr)4 + H2S → Hf(OiPr)3(SH) + iPrOH", "what": "Exchange of OiPr in tetraisopropoxohafnium with H2S, in the gas", "ligands": {"OiPr": "isopropoxo", "SH": "sulfanyl"}, "about": "Each species is calculated as one uncharged molecule in vacuum, in its lowest form found, whatever its form in a real solid, liquid or vapour. Molecules are chosen to fill series, and some have never been made.", "series": ["Exchange of OiPr in M(OiPr)4 with H2S, in the gas", "Exchange of X in HfX4 with H2S, in the gas", "Exchange of OiPr in Hf(OiPr)4 with a co-reactant, in the gas"], "method": {"program": "The DFT code, in Gaussian basis sets, with all electrons and scalar relativity (X2C).", "structures": "Shapes, conformers and spins were searched with the learned potential OrbMol-v2. The lowest few of each spin were then relaxed in PBE0-D3(BJ), which also gave the harmonic vibrations. That used x2c-TZVPPall on C and H, and the energies' basis on other atoms.", "energies": "Single points on those structures, each with a search for lower electronic states, in x2c-TZVPPall (quadruple zeta from K on) with added diffuse functions, and with no counterpoise correction. Open shells are unrestricted, and so is a singlet where that lowers it. Each species has the spin that is lowest in ωB97M-V, which is the main method. ωB97M(2) is a double hybrid.", "thermal_terms": "An ideal gas at 1 bar, of rigid rotors with PBE0-D3(BJ)'s unscaled harmonic vibrations. The entropy of modes under about 100 cm⁻¹ is damped by Grimme's formula. Only one conformer counts, so entropies and free energies of floppy molecules are rough. All the methods share these terms, and the spin–orbit shift.", "charges_and_bond_orders": "Intrinsic charges and spin populations come from the DFT code's own form of intrinsic atomic orbitals, and bond orders are Wiberg–Mayer indices in similar orbitals.", "spin_orbit_coupling": "Its shift is that of self-consistent two-component PBE0, in a triple-zeta basis with spin–orbit core potentials on heavy atoms. A light degenerate radical has its first-order lowering instead, and a free F, Cl or Br atom has its hydride's shift plus that lowering (an atom's from the DFT code's built-in PBE atom)."}, "check_against_measurements": "This reaction counts as unchecked, as the check had too few cases like it. On 30 measured exchange enthalpies (nearly all the mean, per ligand, of replacing all of a centre's halides, methyls or hydrides with HF or water), ωB97M-V is off by a mean of 5 kJ/mol (11%), and passes the marks that were set beforehand.", "check_of_the_search": "Of 139 random reactions that were searched again, with 2.5 times the effort and other random starts, 0 of 263 species and 2 of 32 saddles came out over 4 kJ/mol lower. The largest fall in a barrier was 41 kJ/mol (13%). The reaction enthalpies moved by a mean of 0.1 kJ/mol (0.04%). That leaves out 1 whose repeat hadn't ended.", "products_less_reactants": {"enthalpy_at_298_K_kJ_per_mol": {"ωB97M-V": 35.9, "PBE0-D3(BJ)": 28.8, "r²SCAN-D4": 33.0, "ωB97M(2)": 35.4}, "agreement": "The 4 values agree on its sign. They span 7 kJ/mol, or 20% of ωB97M-V's.", "its_parts_kJ_per_mol": {"ωB97M-V electronic energy": 27.9, "spin–orbit shift": -0.3, "PBE0-D3(BJ) zero-point energy": 11.2, "heating to 298 K": -2.9}, "PBE0-D3(BJ)_entropy_at_298_K_J_per_mol_K": 32, "ωB97M-V_Gibbs_energy_at_1_bar_kJ_per_mol": {"298 K": 26, "500 K": 18, "700 K": 9}, "D3(BJ)_dispersion's_part_of_PBE0's_value_kJ_per_mol": 3.3}, "barrier": {"path": "One step, in the reactant's spin, in which one molecule of the co-reactant binds to the centre, and passes a hydrogen to the leaving ligand's donor atom. No other mechanism was searched, and one may be faster. Any complex of the two reactants isn't calculated here. Where a Lewis acid meets a base such as NH3 or H2O, the barrier from their complex can be higher by 100 kJ/mol or more.", "search": "It's the lowest found in 48 tries with the learned potential OrbMol-v2, refined in PBE0-D3(BJ). Only the potential's own saddle, which lies close by, was followed downhill to both sides.", "check_against_measurements": "This kind of step is unchecked, as the check had no such case. A check on 9 measured activation energies (of β-hydride elimination from alkyls of B, Al and Ga, and of the decay of SiH4, Si2H6 and GeH4) missed its marks, as only 5 gave a saddle in PBE0. With ωB97M-V added for such saddles, 9 of the same cases give one, and ωB97M-V is off by a mean of 10 kJ/mol (6.3%), and most on Si2H6, whose saddle lies under its products. Its changes between like molecules are 83% off, and too few are clear for a verdict.", "notes": ["In enthalpy the saddle lies below the separate products, so parting those takes more than this barrier."], "from_the_separate_reactants_to_the_saddle_without_tunnelling": {"enthalpy_at_298_K_kJ_per_mol": {"ωB97M-V": 8.0, "PBE0-D3(BJ)": -2.5, "r²SCAN-D4": -5.1, "ωB97M(2)": 7.8}, "agreement": "The 4 values disagree on its sign. They span 13 kJ/mol, or 164% of ωB97M-V's.", "its_parts_kJ_per_mol": {"ωB97M-V electronic energy": 11.1, "spin–orbit shift": 0.0, "PBE0-D3(BJ) zero-point energy": 1.3, "heating to 298 K": -4.5}, "PBE0-D3(BJ)_entropy_at_298_K_J_per_mol_K": -180, "ωB97M-V_Gibbs_energy_at_1_bar_kJ_per_mol": {"298 K": 62, "500 K": 99, "700 K": 135}, "D3(BJ)_dispersion's_part_of_PBE0's_value_kJ_per_mol": -23.2}, "saddle_in_PBE0-D3(BJ)": {"imaginary_wavenumber_cm⁻¹": 764, "breaking": [{"bond": "S–H", "length_Å": 1.561, "order": 0.57}, {"bond": "Hf–O", "length_Å": 2.075, "order": 0.59}], "forming": [{"bond": "O–H", "length_Å": 1.288, "order": 0.33}, {"bond": "Hf–S", "length_Å": 2.926, "order": 0.29}], "moving_hydrogen's_intrinsic_charge_e": 0.24, "centre's_intrinsic_charge_e": 1.51, "atoms_Å": "Hf 0.000 0.000 0.000; C 1.773 -1.180 -3.215; C 0.584 -1.884 -2.588; C 0.961 -3.242 -2.026; O 0.031 -1.091 -1.579; H 2.195 -1.773 -4.029; H 2.549 -1.020 -2.463; H 1.478 -0.208 -3.615; H -0.187 -2.027 -3.359; H 1.741 -3.127 -1.269; H 1.337 -3.900 -2.812; H 0.096 -3.714 -1.560; C 2.918 -0.088 2.519; C 3.055 0.414 1.094; C 4.184 -0.272 0.350; O 1.856 0.226 0.401; H 2.090 0.415 3.020; H 3.833 0.094 3.086; H 2.720 -1.163 2.519; H 3.260 1.493 1.123; H 4.254 0.105 -0.671; H 4.004 -1.349 0.307; H 5.140 -0.101 0.849; C -0.768 -1.454 3.589; C -1.657 -1.553 2.365; C -2.969 -0.814 2.551; O -0.990 -1.047 1.246; H -0.538 -0.406 3.798; H 0.169 -1.987 3.426; H -1.262 -1.883 4.463; H -1.875 -2.612 2.170; H -2.778 0.242 2.756; H -3.580 -0.889 1.650; H -3.535 -1.231 3.387; C -3.158 0.856 -1.747; C -2.005 1.833 -1.859; C -1.322 1.768 -3.208; O -1.056 1.582 -0.830; H -3.620 0.917 -0.760; H -2.802 -0.165 -1.903; H -3.921 1.071 -2.497; H -2.378 2.851 -1.695; H -0.487 2.469 -3.250; H -2.024 2.018 -4.005; H -0.940 0.760 -3.384; S -0.484 2.280 1.769; H -0.997 2.202 0.297; H 0.627 2.953 1.433"}}, "rates": {"method": "Transition-state theory for this one path, with no tunnelling or recrossing, for a free precursor molecule in 100 Pa of the co-reactant. It's capped where the step or its reverse would outrun the collisions of hard spheres 5 Å across. Where the two bind by over about 90 kJ/mol, most of the precursor can be held as their complex, and reacts more slowly than this. It's the forward rate alone, in the high-pressure limit, so a small molecule at a reactor's pressure can be far slower, and a surface far faster. The rates aren't checked against measurements, and an error of 10 kJ/mol changes one 8-fold at 300 °C. The methods share their entropies, whose error can be tenfold too, and isn't in the spread.", "200 °C": {"log10_of_the_rate_per_s": {"ωB97M-V": -0.3, "PBE0-D3(BJ)": 0.8, "r²SCAN-D4": 1.1, "ωB97M(2)": -0.3}, "spread_across_methods_in_powers_of_ten": 1.4, "in_ωB97M-V": {"set_by": "the saddle", "ΔH_kJ_per_mol": 9, "log10_of_the_prefactor_of_exp(−ΔH/RT)_per_s": 0.6}}, "300 °C": {"log10_of_the_rate_per_s": {"ωB97M-V": -0.1, "PBE0-D3(BJ)": 0.8, "r²SCAN-D4": 1.1, "ωB97M(2)": -0.1}, "spread_across_methods_in_powers_of_ten": 1.2, "in_ωB97M-V": {"set_by": "the saddle", "ΔH_kJ_per_mol": 10, "log10_of_the_prefactor_of_exp(−ΔH/RT)_per_s": 0.8}}, "400 °C": {"log10_of_the_rate_per_s": {"ωB97M-V": 0.1, "PBE0-D3(BJ)": 0.9, "r²SCAN-D4": 1.1, "ωB97M(2)": 0.1}, "spread_across_methods_in_powers_of_ten": 1.0, "in_ωB97M-V": {"set_by": "the saddle", "ΔH_kJ_per_mol": 11, "log10_of_the_prefactor_of_exp(−ΔH/RT)_per_s": 0.9}}}, "species": [{"species": "Hf(OiPr)4", "name": "tetraisopropoxohafnium", "formula": "C12H28HfO4", "spin": "singlet", "starts_relaxed": {"by the learned potential": 52, "by DFT, until clearly higher": 2}, "in_PBE0-D3(BJ)": {"bonds_to_the_centre": [{"ligand": "OiPr", "count": 4, "distances_Å": {"Hf–O": 1.918}, "bond_order": 0.97, "relaxed_force_constant_N_per_m": 378, "ligand's_intrinsic_charge_e": -0.39}], "angles_degrees": {"O–Hf–O": [109, 110]}, "centre's_charge_e": {"intrinsic": 1.54, "Bader": 2.68}, "dipole_moment_D": 0.28, "highest_filled_level_eV": -7.36, "orbital_gap_eV": 7.09, "zero_point_energy_kJ_per_mol": 1026.5, "entropy_at_298_K_J_per_mol_K": 736, "strongest_harmonic_infrared_bands_[cm⁻¹,km/mol]": [[1052, 486], [1211, 1738], [2994, 204], [3124, 144], [3129, 311]], "atoms_Å": "Hf 0.000 0.000 0.000; C 1.742 -1.282 -3.388; C 1.019 -2.096 -2.332; C 1.944 -3.081 -1.641; O 0.440 -1.246 -1.390; H 2.159 -1.929 -4.163; H 2.560 -0.719 -2.931; H 1.058 -0.574 -3.859; H 0.211 -2.660 -2.819; H 2.763 -2.546 -1.154; H 2.371 -3.786 -2.357; H 1.401 -3.645 -0.882; C 2.559 0.912 2.973; C 2.804 0.910 1.475; C 3.842 -0.120 1.071; O 1.608 0.671 0.799; H 1.803 1.653 3.234; H 3.476 1.146 3.518; H 2.205 -0.070 3.296; H 3.165 1.905 1.180; H 3.988 -0.110 -0.010; H 3.511 -1.120 1.363; H 4.801 0.080 1.552; C -0.866 -1.655 3.584; C -1.784 -1.389 2.406; C -2.887 -0.408 2.755; O -1.044 -0.907 1.327; H -0.399 -0.723 3.913; H -0.077 -2.354 3.302; H -1.420 -2.079 4.423; H -2.245 -2.339 2.101; H -2.455 0.544 3.074; H -3.522 -0.222 1.888; H -3.510 -0.793 3.566; C -3.258 2.224 -0.616; C -1.910 2.354 -1.300; C -2.002 2.097 -2.792; O -0.996 1.474 -0.721; H -3.161 2.399 0.457; H -3.657 1.217 -0.764; H -3.974 2.942 -1.021; H -1.538 3.377 -1.144; H -1.020 2.190 -3.257; H -2.680 2.808 -3.270; H -2.375 1.087 -2.976"}}, {"species": "H2S", "name": "hydrogen sulfide", "formula": "H2S", "smiles": "S", "spin": "singlet"}, {"species": "Hf(OiPr)3(SH)", "name": "triisopropoxo(sulfanyl)hafnium", "formula": "C9H22HfO3S", "spin": "singlet", "starts_relaxed": {"by the learned potential": 48, "by DFT, until clearly higher": 2}, "in_PBE0-D3(BJ)": {"bonds_to_the_centre": [{"ligand": "OiPr", "count": 3, "distances_Å": {"Hf–O": 1.898}, "bond_order": 1.06, "relaxed_force_constant_N_per_m": 413, "ligand's_intrinsic_charge_e": -0.33}, {"ligand": "SH", "count": 1, "distances_Å": {"Hf–S": 2.474}, "bond_order": 0.92, "relaxed_force_constant_N_per_m": 175, "ligand's_intrinsic_charge_e": -0.41}], "angles_degrees": {"O–Hf–O": [109, 111], "O–Hf–S": [105, 110]}, "centre's_charge_e": {"intrinsic": 1.44, "Bader": 2.57}, "dipole_moment_D": 3.61, "highest_filled_level_eV": -6.77, "orbital_gap_eV": 6.4, "zero_point_energy_kJ_per_mol": 793.7, "entropy_at_298_K_J_per_mol_K": 669, "strongest_harmonic_infrared_bands_[cm⁻¹,km/mol]": [[1053, 303], [1182, 223], [1204, 885], [1250, 236], [3130, 118]], "atoms_Å": "Hf 0.000 0.000 0.000; C -2.275 2.077 2.490; C -2.512 0.664 1.994; C -2.455 -0.357 3.114; O -1.570 0.343 1.010; H -1.293 2.148 2.967; H -2.308 2.784 1.661; H -3.033 2.364 3.221; H -3.502 0.617 1.523; H -2.613 -1.362 2.723; H -3.221 -0.152 3.864; H -1.478 -0.326 3.602; C 1.146 -2.711 2.695; C 1.321 -2.769 1.189; C 0.585 -3.943 0.572; O 0.874 -1.576 0.613; H 1.533 -3.616 3.166; H 0.087 -2.616 2.946; H 1.678 -1.852 3.109; H 2.392 -2.866 0.963; H -0.482 -3.878 0.798; H 0.965 -4.888 0.965; H 0.706 -3.942 -0.511; C 1.082 3.838 0.278; C 1.957 2.607 0.416; C 2.552 2.479 1.805; O 1.216 1.461 0.111; H 0.655 3.891 -0.724; H 0.264 3.798 1.001; H 1.659 4.747 0.459; H 2.776 2.674 -0.313; H 3.180 3.341 2.040; H 1.755 2.421 2.550; H 3.161 1.577 1.879; S -0.783 -0.294 -2.328; H 0.465 -0.445 -2.806"}}, {"species": "iPrOH", "name": "isopropanol", "formula": "C3H8O", "smiles": "CC(C)O", "spin": "singlet"}], "run_times": ["search over shapes, conformers and spins, with the learned potential OrbMol-v2, 4 runs (3 to 45 atoms): 17 to 563 s each on 4 vCPUs (AMD EPYC).", "PBE0-D3(BJ) relaxations and vibrations, in the DFT code (45 atoms): 393 s on 32 vCPUs (AMD EPYC).", "single points in four functionals, with PBE0's charges and bond orders, in the DFT code, 2 runs (45 to 48 atoms): 132 to 334 s each on 32 vCPUs (AMD EPYC).", "PBE0-D3(BJ) relaxations and vibrations, in the DFT code, 2 runs (3 to 12 atoms): 8 to 21 s each on 4 vCPUs (AMD EPYC).", "single points in four functionals, with PBE0's charges and bond orders, in the DFT code, 2 runs (3 to 12 atoms): 10 to 40 s each on 4 vCPUs (AMD EPYC).", "PBE0-D3(BJ) relaxations and vibrations, in the DFT code (36 atoms): 947 s on 16 vCPUs (AMD EPYC).", "single points in four functionals, with PBE0's charges and bond orders, in the DFT code (36 atoms): 300 s on 16 vCPUs (AMD EPYC).", "PBE0 single points without and with spin–orbit coupling, in the DFT code, 3 runs (36 to 48 atoms): 22 to 58 s each on 16 vCPUs (AMD EPYC).", "PBE0 single points without and with spin–orbit coupling, in the DFT code, 2 runs (3 to 12 atoms): 3 to 5 s each on 4 vCPUs (AMD EPYC).", "search for the saddle point, with the learned potential OrbMol-v2 (48 atoms): 2,786 s on 4 vCPUs (AMD EPYC).", "PBE0-D3(BJ) saddle search and vibrations, in the DFT code (48 atoms): 471 s on 32 vCPUs (AMD EPYC)."]}